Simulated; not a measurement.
{"formula": "CdZnGe2P4", "space_group": "I-4", "property": "point defect", "of": {"defect": "Zn on Cd's site"}, "method": {"name": "r²SCAN supercell at one k-point, searched from several starting structures in PBEsol, corrected for its size, and set against HSE06's band edges", "program": "VASP 6.6.1, with our DFT code for the band edges and the permittivity, and pydefect 0.10.1 for the correction", "known_error": "This sort of defect wasn't checked systematically, but donors' levels deeper than 0.1 eV were 0.4 eV from measured ones on average, and anion vacancies' 0.6 eV; formation energies were 0.5 eV off for Schottky and Frenkel pairs, nearly all in halides, and a like calculation of neutral oxygen vacancies was 0.8 eV off."}, "notes": ["Charges from +2 to −2 were calculated, in a supercell of 48 atoms whose images lie 10.4 Å apart. There, at one mean-value k-point, away from Γ, VASP relaxed 14 defect structures with PBEsol, and then, with r²SCAN, the best at each charge that the defect held. A relaxation stops, often at its first step in the second functional, once it is predicted to gain under 4 meV more in the first or 8 meV in the second, and that gain is counted. One that runs out of steps may have up to 50 meV left. The size correction (after Kumagai and Oba) uses a static permittivity of 12.8 to 12.9 by axis.", "An electron that might trap itself beside it wasn't sought. Only the nearest neighbours are listed, so longer bonds may be left out.", "The remaining notes are on the crystal's structure and ground state.", "The gap in r²SCAN is typically 20 to 30% too narrow, by our tests."], "caution": "Some of these results are doubtful; see the notes after them.", "values": {"host_band_gap_eV": 1.84, "stable_charges": [0], "transition_levels": [], "formation_energy_with_fermi_level_at_valence_band_top_eV": {"0": -0.03}, "formation_energy_with_fermi_level_in_mid_gap_eV": -0.03, "growth_for_these_energies": {"favours_the_defect": "most", "chemical_potentials_from_elements_at_0_K_eV": {"Zn": -0.48, "Cd": 0.0}, "in_equilibrium_with": ["the phases into which the crystal would decompose, in its place", "solid CdGeP₂ from the Materials Project", "solid ZnGeP₂ from the Materials Project"]}}, "structure": {"cell": {"a": 5.594, "c": 10.817}, "sites": [["Cd", "2a", 0, 0, 0], ["Zn", "2c", 0, 0.5, 0.25], ["Ge", "2b", 0, 0, 0.5], ["Ge", "2d", 0, 0.5, 0.75], ["P", "8g", 0.2311, 0.2379, 0.6302]], "relaxed_in": "r²SCAN", "starting_structure": "a calculated one from the Open Quantum Materials Database"}, "ground_state": {"method": "r²SCAN", "program": "our DFT code", "energy_above_hull_meV_per_atom": 12, "magnetic_order": "none"}, "notes_on_the_results": {"notes": ["Aligned by the mean electrostatic potential, HSE06's valence-band top lies 0.27 eV below r²SCAN's, and its conduction-band bottom 0.19 eV above r²SCAN's, whose gap is 1.38 eV with the supercell's settings. Unless it is said below, a deep level stays put while those edges move, so its depth changes by that edge's shift.", "The defect is neutral at every Fermi level, with no level in the gap.", "At a charge of 0, it has 4 P at 2.39 Å, where Cd had 4 P at 2.53 Å.", "These energies put the crystal 12 meV per atom above its competing phases of other formulas, which is within the functional's error, so it is taken as level with them, which narrows the chemical potentials' range or fixes them.", "With the Fermi level at the valence-band top, the formation energy is 1.22 eV at a charge of +2 and 1.47 eV at +1. By these runs those charges are never stable, and in a larger cell the defect may not keep them.", "When neutral it costs about nothing, so it mixes freely with the host."]}, "run_times": {"this_property": ["Our DFT code, r²SCAN single point (8 atoms, 4×4×4 k-mesh): 5 s on 4 vCPUs (Intel Xeon 6975P-C).", "Our DFT code, HSE06 single point with band energies (8 atoms, 5×5×5 k-mesh, bands at 2 k-points): 71 s on 16 vCPUs (AMD EPYC).", "Our DFT code, r²SCAN single point with band energies (8 atoms, 128 k-points, bands at 4 k-points): 6 s on 4 vCPUs (AMD EPYC).", "Our DFT code, r²SCAN DFPT Γ-point phonons, permittivity and Born charges with their ground state (8 atoms, 128 k-points, 9×9×9 k-mesh for the density and further k-points of its own for the field's response): 1.7 min on 16 vCPUs (AMD EPYC).", "pydefect, finite-size charge corrections, 13 runs: 2 to 3 s each on 4 vCPUs (AMD EPYC), summing to 34 s.", "Its runs, timed or not, include those on the perfect crystal, and any on an element, but not those behind its hull of competing phases."]}}